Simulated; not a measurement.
{"formula": "BaLaBiO4", "space_group": "Imma", "property": "Bader charges", "method": {"name": "r²SCAN, with Bader's analysis of the density", "program": "our DFT code", "known_error": "In our tests on over 100 crystals, our DFT code's and VASP's mean charges of an element differed by 0.01 e in the median, and by about 0.3 e at most, in perchlorates, where our DFT code's match a calculation with all the electrons."}, "notes": ["A Bader charge is not an oxidation state: in a salt it's usually smaller, and in an alloy it also counts how the atoms share the space.", "Our own script averages the atoms' charges, and gives any maximum of the density on a bond between two like atoms of a non-metal or metalloid to those atoms.", "The values leave out spin–orbit coupling.", "The remaining notes are on the crystal's structure and ground state.", "With spin–orbit coupling a gap in r²SCAN is usually too narrow, so it needn't be nearer the real one than the gap without."], "values": {"mean_charges_e": {"Ba": 1.55, "La": 2.09, "Bi": 1.84, "O": -1.37}, "mean_basin_volumes_Å3": {"Ba": 29.7, "La": 19.5, "Bi": 19.4, "O": 17.9}}, "structure": {"cell": {"a": 7.265, "b": 7.474, "c": 10.318}, "sites": [["Ba", "4e", 0, 0.25, 0.6239], ["La", "4a", 0, 0, 0], ["Bi", "4c", 0.25, 0.25, 0.25], ["O", "8h", 0, 0.035, 0.2354], ["O", "8i", 0.2142, 0.25, 0.018]], "relaxed_in": "r²SCAN", "starting_structure": "a calculated one from the Alexandria database"}, "ground_state": {"method": "r²SCAN", "program": "our DFT code", "energy_above_hull_meV_per_atom": 111, "magnetic_order": "none"}, "notes_on_the_results": {"notes": ["The remaining notes are on the crystal's structure and ground state.", "Without spin–orbit coupling, a wide gap in r²SCAN of an oxide of Bi is typically within about 10% of the measured edge of absorption."]}, "run_times": {"this_property": ["Our DFT code, r²SCAN single point with Bader charges (14 atoms, 5×5×5 k-mesh): 19 s on 4 vCPUs (AMD EPYC)."]}}